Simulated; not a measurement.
{"material": "amorphous Si₈₅Al₁₅ oxynitride with 52% N", "nominal_atomic_percent": {"Al": 5.93, "N": 31.43, "O": 29.01, "Si": 33.63}, "how_its_cells_were_made": "The learned potential PET-MAD-S 1.6 cooled 6 melts of about 101 atoms (starting temperature 3700 to 4400 K) at 82 to 97 K/ps, with its pressure corrected to DFT's, to 45% of their starting temperature, and then to 300 K in a few ps. VASP, in r²SCAN+rVV10 without spin, then relaxed each glass's atoms and volume at 0 K. Springs kept the hot anions from pairing. So fast a quench leaves more disorder than a real glass has, and the composition may really crystallise or unmix.", "cell": "Number 1 of 6. One cell's values scatter about the glass's.", "atoms_in_the_cell": {"Al": 6, "N": 32, "O": 29, "Si": 34}, "structure": {"method": "A learned potential's quench, last relaxed in r²SCAN+rVV10 by our DFT code.", "cubic_cell_side_angstrom": 10.446, "positions_angstrom": {"Al": [[2.71, 3.65, 7.09], [4.32, 6.04, 7.92], [2.46, 2.9, 10.23], [0.16, 9.07, 5.03], [5.27, 7.91, 9.51], [6.5, 5.32, 10.35]], "N": [[8.39, 2.17, 4.48], [9.85, 0.9, 2.53], [1.6, 7.77, 6.4], [2.94, 1.06, 10.45], [9.75, 2.82, 7.79], [0.09, 5.59, 7.5], [2.05, 1.38, 3.44], [0.68, 3.35, 3.6], [8.36, 2.26, 10.14], [0.39, 9.78, 0.41], [7.73, 5.92, 1.23], [7.94, 4.87, 5.85], [10.05, 7.23, 0.16], [4.22, 10.33, 2.24], [10.23, 0.36, 6.06], [0.8, 2.2, 0.69], [9.22, 5.63, 3.72], [6.81, 2.16, 7.96], [3.0, 5.4, 6.85], [10.23, 4.45, 10.07], [9.78, 8.35, 8.21], [9.08, 3.45, 1.99], [7.67, 7.05, 7.05], [4.25, 7.87, 7.88], [6.95, 4.12, 3.33], [6.11, 3.67, 0.74], [7.27, 7.61, 9.75], [5.89, 3.09, 5.63], [4.66, 2.56, 3.06], [8.67, 8.65, 1.94], [4.77, 6.13, 9.97], [5.74, 4.9, 7.68]], "O": [[4.7, 5.14, 2.77], [3.24, 4.14, 0.63], [0.63, 9.07, 3.3], [0.89, 0.84, 8.64], [4.5, 9.2, 4.8], [5.2, 0.18, 7.16], [3.44, 6.78, 4.46], [7.39, 0.38, 6.02], [4.58, 9.18, 10.38], [3.06, 6.67, 1.72], [1.91, 6.08, 10.05], [6.59, 9.74, 3.36], [4.09, 2.73, 7.61], [2.82, 9.98, 6.79], [9.77, 7.46, 5.59], [7.48, 7.42, 4.28], [0.73, 5.42, 1.94], [1.26, 5.62, 4.68], [8.86, 9.66, 4.4], [7.43, 9.76, 8.32], [1.76, 3.53, 8.63], [7.22, 1.5, 2.01], [1.82, 8.63, 8.99], [3.14, 3.44, 5.08], [1.46, 2.38, 6.3], [5.67, 1.08, 0.04], [4.08, 1.11, 4.91], [5.13, 7.74, 2.72], [7.91, 4.56, 8.72]], "Si": [[8.75, 0.66, 5.26], [0.73, 2.0, 2.47], [8.38, 7.4, 0.69], [1.75, 2.61, 4.65], [8.03, 8.19, 8.28], [8.54, 2.0, 2.78], [2.37, 6.34, 5.62], [4.04, 6.57, 2.99], [1.27, 0.67, 10.24], [0.49, 5.82, 0.39], [8.22, 2.9, 8.57], [7.32, 5.44, 7.35], [0.29, 1.48, 7.25], [9.68, 3.09, 0.46], [0.2, 4.26, 8.41], [3.33, 5.75, 0.38], [6.74, 0.49, 7.47], [2.72, 8.51, 7.61], [8.23, 4.92, 2.51], [0.06, 7.16, 7.11], [0.34, 5.06, 3.49], [4.36, 0.19, 0.47], [3.68, 1.17, 3.12], [5.57, 3.85, 2.35], [4.59, 2.73, 4.74], [7.85, 8.75, 3.44], [4.19, 10.23, 5.99], [10.14, 9.64, 2.06], [5.07, 9.23, 3.26], [8.45, 6.42, 5.17], [0.31, 8.5, 9.65], [7.38, 3.57, 4.88], [6.81, 2.12, 0.55], [5.59, 3.24, 7.34]]}}, "density": {"method": "The volume that VASP's r²SCAN+rVV10 gave after the learned potential's quench.", "known_error": "It was 4% from the measured density (root mean square) in 45 oxide glasses and dense films.", "g_per_cm3": 2.96}, "thermal_conductivity": {"method": "Calculated by the harmonic theory of Allen and Feldman, in r²SCAN+rVV10 without spin, by our plane-wave PAW DFT code. That relaxed the cell's atoms again at its volume, to 0.003 eV/Å, and found its force constants by perturbation theory, at 500 eV and Γ. They were interpolated to 4×4×4 wavevectors, with the long-ranged forces of the Born charges. A mode's diffusivity sums its couplings to the others by the heat flux, and we gave that sum's delta function a Gaussian's standard deviation of 1.7 meV, which is four spacings of the lower half of the modes. The modes have Bose–Einstein statistics, and the structure is frozen at every temperature. Anharmonicity, the long free paths of sound waves, any electrons' heat and a film's interfaces are left out.", "known_error": "It usually reads low, and it failed its check on films. For about 55 bulk oxide glasses at room temperature, it gave a median 0.8 of the measured value, and 0.65 to 1.1 for eight in ten. About a quarter of those were measured as diffusivities, which we multiplied by our own heat capacities. For 19 oxide and nitride films the median was 0.8 too, but that range was 0.5 to 1.6, and it predicted the changes between one laboratory's films no better than assuming none. In–Zn and In–Ga–Zn oxides read 0.45 to 0.75, and no oxide of Hf or Zr could be checked. Other temperatures are nearly unchecked, and the cold values can be much lower still, as Si₃N₄'s was at 100 K.", "cautions": ["Some of these results are doubtful; see the notes after them."], "at_300_k_w_per_m_k": 1.32, "along_x_y_and_z_at_300_k_w_per_m_k": [1.32, 1.27, 1.38], "by_temperature_w_per_m_k": {"100 K": 0.503, "150 K": 0.805, "200 K": 1.03, "250 K": 1.2, "300 K": 1.32, "400 K": 1.49, "500 K": 1.6, "600 K": 1.66}, "notes_on_the_results": {"cautions": ["In this cell, halving or doubling the Gaussian changes the value at 100 K by 11%."]}}, "dielectric_response": {"method": "Perturbation theory in r²SCAN+rVV10 by our DFT code, on a shifted 2×2×2 mesh, with the ions' part from the harmonic modes at Γ. One soft mode can dominate that part in a cell.", "known_error": "These weren't themselves checked against measurements. In 356 oxide cells both constants were a median 2% above those of a method in VASP, whose static constant erred by about 25% against measured oxides. That one was 1.6 to 1.8 times too high for five of nine films with much La or Zr, and only 0.4 to 0.6 of the four highest measured constants, those of Nb₂O₅, SrTa₂O₆, LaLuO₃ and a bismuth borate.", "electronic_dielectric_constant": 3.36, "static_dielectric_constant": 7.95, "mean_born_charges_e": {"Al": 2.85, "N": -2.29, "O": -1.94, "Si": 3.3}}, "run_times": ["r²SCAN+rVV10 relaxation, perturbation theory with a field and Allen–Feldman sums in our DFT code (101 atoms): 383 s on 16 vCPUs (AMD EPYC)."]}